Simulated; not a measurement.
{"formula": "BiCmTe3", "space_group": "R3m", "property": "effective masses", "method": {"name": "r²SCAN+rVV10 without spin–orbit coupling or phonons, as the bare bands' conductivity masses, averaged over each edge's carriers at 300 K", "program": "The DFT code and BoltzTraP2 26.3.1", "known_error": "We have no test on magnets or on f bands, whose masses depend strongly on the functional."}, "notes": ["A carrier's mass is the harmonic mean over directions.", "The distance to the next band is the least at one k-point, among the states within 0.1 eV of the edge.", "A density-of-states mass is that of one band with both spins which would hold as many carriers.", "The moments are held in their order, which a real crystal may have lost at 300 K. Another order, even of nearly the same energy, can halve or double a heavy mass.", "In reality an actinide's 5f bands are much changed by spin–orbit coupling and by correlation, which are left out, so the figures for any edge that is made of them are only a rough guide.", "Coordinates of k are in the reciprocal axes of the conventional cell.", "The remaining notes are on the crystal's structure and ground state.", "Nearly all the compounds of Cm from which the hull is built are copies of like elements' compounds, so a missing competing phase is likelier than usual.", "Without spin–orbit coupling, the gap in r²SCAN+rVV10 of a compound of Pb, Bi or Po can be far wider than the real one, as it is in PbTe and Bi₂Te₃.", "With spin–orbit coupling a gap in r²SCAN+rVV10 is usually too narrow, so it needn't be nearer the real one than the gap without.", "r²SCAN+rVV10 can choose the wrong magnetic order, or give one to a crystal that really has none."], "caution": "Some of these results are doubtful; see the notes after them.", "structure": {"cell": {"a": 4.405, "c": 31.555}, "sites": [["Bi", "3a", 0, 0, 0], ["Cm", "3a", 0, 0, 0.2025], ["Te", "3a", 0, 0, 0.3861], ["Te", "3a", 0, 0, 0.5984], ["Te", "3a", 0, 0, 0.8165]], "relaxed_in": "r²SCAN+rVV10", "starting_structure": "a guess, made by putting other elements into another crystal's structure, with its cell estimated from like compounds, by learned potentials and a fit to DFT's volumes"}, "values": {"electron_mass_mₑ": 0.9, "electron_masses_by_direction_mₑ": {"in the ab plane": 0.79, "along c": 1.3}, "electron_density_of_states_mass_mₑ": 0.89, "effective_density_of_conduction_states_at_300_K_per_cm3": 2.1e+19, "conduction_bottom_at": "zone-boundary point k = (0, 0, 1.5)", "distance_to_the_next_conduction_band_of_its_spin_eV": 0.22, "distance_to_the_conduction_bottom_of_the_other_spin_eV": 0.03, "hole_mass_mₑ": 0.68, "hole_masses_by_direction_mₑ": {"in the ab plane": 0.59, "along c": 0.98}, "hole_density_of_states_mass_mₑ": 1.5, "effective_density_of_valence_states_at_300_K_per_cm3": 4.5e+19, "valence_top_at": "near k = (0.05, 0.01, 1.28)", "distance_to_the_next_valence_band_of_its_spin_eV": 0.0, "distance_to_the_valence_top_of_the_other_spin_eV": 0.17}, "ground_state": {"method": "r²SCAN+rVV10", "program": "dft", "energy_above_hull_meV_per_atom": 42, "magnetic_order": "ferromagnetic", "kind_of_order_is_decided_in_this_method": false}, "notes_on_the_results": {"notes": ["Spin–orbit coupling, which is left out, takes much of r²SCAN+rVV10's gap, so the real masses may be far from these, and even several times lighter.", "HSE06 puts the valence top at zone-boundary point k = (0, 0, 1.5), so the holes' masses may differ from these.", "The remaining notes are on the crystal's structure and ground state.", "The magnetic order is undecided, since the lowest states are too close to rank with confidence.", "The gap depends on the order: in r²SCAN+rVV10 and on the same k-points, another state, with opposed spins and no net moment, has a gap that is 0.08 eV wider."]}, "run_times": {"this_property": ["r²SCAN+rVV10 single point with band energies, 6 runs (5 atoms, 338 k-points, spin-polarised): from 32 s (bands at 257 k-points) to 83 s (bands at 256 k-points) on 16 vCPUs, summing to 5.3 min.", "r²SCAN+rVV10 single point with band energies (5 atoms, 338 k-points, bands at 2 k-points, spin-polarised): 44 s on 4 vCPUs (AMD EPYC).", "BoltzTraP2, band interpolation and Boltzmann transport (5 atoms, 10 bands, 739 irreducible k-points): 37 s on 4 vCPUs (Intel Xeon).", "Together these used 91 vCPU-minutes."]}}